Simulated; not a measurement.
{"formula": "BaCoRhO6", "space_group": "P1", "property": "phonon spectrum", "method": {"name": "harmonic phonons by finite displacements in r²SCAN+U", "program": "The DFT code for the forces and phonopy 4.13 for the dynamical matrices, with our own scripts for the force constants, their interpolation and the sums", "known_error": "In our tests of r²SCAN on magnetic insulators, mostly with a U, the highest optical frequency at Γ, without any longitudinal shift, was typically 1% from the measured one and at worst 35% (17 crystals), and the entropy, which lacks the spins' part, up to 22% too low (4). Those tests had phonopy's usual interpolation, and not this one, which hasn't been tested against measurement. It's least sure for the softest sound waves, which it can make too stiff or too soft, and so for the displacements, above all in layers, chains or molecules."}, "notes": ["The force constants are from frozen waves at 8 distinct wavevectors, on a superlattice that is at least 9 Å across.", "On a superlattice under 10 Å across the displacements may be off by 5% or more, since it has few of the long waves on which they rest.", "The sums over the modes are given whether or not the crystal survives to each temperature, and leave out anharmonicity, thermal expansion and the spins' part.", "An instability between the calculated wavevectors could be missed, as could a weak one to a uniform strain.", "The Debye temperature is that of a Debye spectrum with the same mean frequency, and can lie far from the usual one, which rests on the sound waves.", "Wavevectors q are in the reciprocal axes of the conventional cell.", "The remaining notes are on the crystal's structure and ground state.", "The crystal's structure is within 0.1 Å of space group P312.", "r²SCAN+U can choose the wrong magnetic order, or give one to a crystal that really has none.", "With a U, an order of the d orbitals can distort a crystal far more than it really does."], "caution": "Some of these results are doubtful; see the notes after them.", "structure": {"cell": {"a": 4.994, "b": 5.038, "c": 5.786, "alpha": 89.84, "beta": 89.55, "gamma": 60.61}, "sites": [["Ba", "1a", 0, 0, 0], ["Co", "1a", 0.3301, 0.3272, 0.5013], ["Rh", "1a", 0.6652, 0.6685, 0.5013], ["O", "1a", 0.0071, 0.6154, 0.3177], ["O", "1a", 0.0115, 0.3771, 0.6843], ["O", "1a", 0.3742, 0.0157, 0.3205], ["O", "1a", 0.3749, 0.6124, 0.6815], ["O", "1a", 0.6132, 0.0041, 0.687], ["O", "1a", 0.6191, 0.3737, 0.323]], "relaxed_in": "r²SCAN+U (U = 2.3 eV on Co)", "starting_structure": "a calculated one from the Alexandria database"}, "values": {"has_imaginary_modes": false, "highest_frequency_cm-1": 680, "optical_frequencies_at_gamma_cm-1": [88, 92, 108, 198, 212, 222, 264, 289, 298, 322, 355, 364, 463, 481, 489, 517, 521, 531, 554, 600, 607, 617, 636, 679], "frequencies_at_zone_boundary_cm-1": {"q = (1/2, 1/2, 1/2)": [27, 73, 77, 101, 126, 140, 193, 218, 231, 258, 272, 286, 294, 352, 371, 478, 487, 504, 523, 532, 557, 577, 592, 608, 634, 649, 664], "q = (0, 1/2, 1/2)": [33, 74, 75, 101, 112, 143, 204, 214, 233, 252, 267, 274, 305, 356, 367, 471, 478, 508, 517, 557, 566, 568, 596, 609, 636, 642, 663], "q = (1/2, 0, 1/2)": [36, 75, 77, 101, 118, 144, 208, 214, 240, 247, 266, 279, 311, 350, 371, 478, 485, 500, 515, 551, 560, 573, 599, 610, 632, 642, 665], "q = (1/2, 1/2, 0)": [46, 54, 87, 104, 123, 137, 199, 218, 232, 260, 271, 290, 293, 350, 366, 477, 485, 500, 528, 531, 563, 571, 584, 609, 621, 658, 678], "q = (0, 1/2, 0)": [47, 52, 83, 105, 114, 137, 210, 213, 233, 253, 272, 274, 301, 354, 365, 471, 479, 506, 515, 549, 567, 573, 594, 614, 631, 654, 662], "q = (1/2, 0, 0)": [54, 56, 79, 105, 119, 139, 209, 218, 240, 249, 270, 279, 308, 349, 368, 480, 485, 503, 512, 547, 566, 571, 596, 607, 624, 657, 665], "q = (0, 0, 1/2)": [58, 60, 71, 74, 103, 146, 198, 205, 214, 274, 282, 303, 325, 355, 365, 464, 482, 492, 518, 522, 539, 559, 597, 604, 628, 662, 673]}, "dispersion_cm-1": {"(ζ, 0, 0)": {"ζ = 0": [0, 0, 0, 88, 92, 108, 198, 212, 222, 264, 289, 298, 322, 355, 363, 463, 481, 489, 517, 521, 531, 554, 600, 607, 617, 636, 679], "ζ = 1/4*": [28, 63, 75, 87, 111, 135, 186, 213, 230, 259, 270, 306, 322, 345, 362, 480, 487, 499, 510, 530, 546, 561, 603, 607, 620, 639, 677], "ζ = 1/2": [54, 56, 79, 105, 119, 139, 209, 218, 240, 249, 270, 279, 308, 349, 368, 480, 485, 503, 512, 547, 566, 571, 596, 607, 624, 657, 665]}, "(0, ζ, 0)": {"ζ = 0": [0, 0, 0, 88, 92, 108, 198, 212, 222, 264, 289, 298, 322, 355, 363, 463, 481, 489, 517, 521, 531, 554, 600, 607, 617, 636, 679], "ζ = 1/4*": [25, 62, 77, 85, 108, 137, 182, 210, 228, 259, 270, 304, 321, 348, 360, 478, 480, 496, 517, 532, 548, 562, 601, 609, 622, 638, 676], "ζ = 1/2": [47, 52, 83, 105, 114, 137, 210, 213, 233, 253, 272, 274, 301, 354, 365, 471, 479, 506, 515, 549, 567, 573, 594, 614, 631, 654, 662]}, "(0, 0, ζ)": {"ζ = 0": [0, 0, 0, 88, 92, 108, 198, 212, 222, 264, 289, 298, 322, 355, 363, 463, 481, 489, 517, 521, 531, 554, 600, 607, 617, 636, 679], "ζ = 1/4*": [35, 37, 74, 83, 86, 128, 199, 208, 218, 269, 286, 301, 324, 355, 364, 464, 482, 490, 517, 522, 534, 556, 599, 610, 626, 638, 680], "ζ = 1/2": [58, 60, 71, 74, 103, 146, 198, 205, 214, 274, 282, 303, 325, 355, 365, 464, 482, 492, 518, 522, 539, 559, 597, 604, 628, 662, 673]}}, "density_of_states": {"bin_width_cm-1": 40, "percent_of_modes": [1, 9, 9, 3, 4, 7, 7, 6, 5, 3, 0, 4, 10, 7, 7, 10, 6, 0]}, "mean_frequency_cm-1": 364, "mean_frequency_by_element_cm-1": {"Ba": 89, "Co": 331, "Rh": 256, "O": 433}, "debye_temperature_of_the_mean_frequency_K": 698, "widest_gap_cm-1": 92, "branch_groups": [{"branches": 15, "range_cm-1": [0, 371], "kinetic_energy_percent": {"O": 49, "Ba": 20, "Rh": 17, "Co": 14}}, {"branches": 12, "range_cm-1": [463, 680], "kinetic_energy_percent": {"O": 89}}], "zero_point_energy_meV_per_atom": 67.6, "vibrational_free_energy_meV_per_atom": {"50 K": 67, "100 K": 65, "200 K": 55, "298 K": 38, "600 K": -50, "1000 K": -222}, "vibrational_entropy_J_per_K_mol_atoms": {"50 K": 2.0, "100 K": 5.8, "200 K": 13.4, "298 K": 20.1, "600 K": 35.0, "1000 K": 47.1}, "isochoric_heat_capacity_J_per_K_mol_atoms": {"50 K": 3.6, "100 K": 7.8, "200 K": 14.7, "298 K": 18.8, "600 K": 23.0, "1000 K": 24.2}, "isochoric_specific_heat_at_298_K_J_per_g_K": 0.428, "mean_on_site_force_constant_N_per_m": {"Ba": 78, "Co": 474, "Rh": 575, "O": 206}, "rms_displacement_along_one_axis_at_298_K_Å": {"Ba": 0.099, "Co": 0.075, "Rh": 0.073, "O": 0.1}, "rms_displacement_along_one_axis_at_0_K_Å": {"Ba": 0.04, "Co": 0.037, "Rh": 0.033, "O": 0.059}, "rms_displacement_by_axis_at_298_K_Å": {"Ba": {"a": 0.11, "b": 0.107, "c": 0.076}, "Co": {"a": 0.069, "b": 0.068, "c": 0.085}, "Rh": {"a": 0.068, "b": 0.067, "c": 0.083}, "O": {"a": 0.097, "b": 0.096, "c": 0.106}}}, "ground_state": {"method": "r²SCAN+U", "program": "dft", "energy_above_hull_meV_per_atom": 93, "magnetic_order": "antiferromagnetic"}, "notes_on_the_results": {"notes": ["For the interpolation, each force constant is shared among its pair's periodic images, with weights that fall as the seventh power of their distance, and the shares are then adjusted to meet Born and Huang's conditions of rotational invariance and zero stress. That leaves the modes at the superlattice's own wavevectors as they were calculated.", "No Born charges could be had, so the LO–TO splitting is left out near Γ, and the top of each band of modes may be too low. So may the highest frequency, and any gap between the bands may be too wide or not be real.", "The zone's boundary is listed only where a wave doubles the cell. The softest mode there has 36% of its kinetic energy on Ba, 31% on O, 21% on Rh and 12% on Co. O moves furthest.", "The forces are those of its calculated antiferromagnetic order at 0 K.", "Its d or f orbitals are ordered, and how its modes split depends on which of their states the search found.", "The dispersion's lines are in the reciprocal axes of the conventional cell, and run from Γ up to the wave that doubles the primitive cell. A point with * is interpolated, which is least sure for the lowest branches, and can make a real mode imaginary, or an imaginary one real. On a superlattice under 10 Å across, a low mode with * can be off by half or more, as one was in our test of HfVGe. Without the LO–TO splitting, its longitudinal modes may be too low at ζ = 0, and any interpolated point is less sure.", "The remaining notes are on the crystal's structure and ground state.", "The crystal's relaxation began in space group P312 with 9 atoms in the primitive cell, and didn't keep that symmetry.", "The crystal has moments on Rh, which has no U, and in our tests on such compounds the gap in r²SCAN+U was typically a third of HSE06's.", "The ground state leaves out spin–orbit coupling, which is strong on Rh, and can change or remove the moments, and with them the order and any gap."]}, "run_times": {"this_property": ["r²SCAN+U single point, 244 runs (spin-polarised): from 24 s (18 atoms, 240 k-points) to 4.1 min (36 atoms, 120 k-points) on 16 vCPUs, summing to 4.9 h.", "PBEsol+U single point, 14 runs (18 atoms, spin-polarised): from 15 s (24 k-points, light settings) to 65 s (36 k-points) on 4 vCPUs (Intel Xeon), summing to 8.7 min.", "PBEsol+U single point (18 atoms, 192 k-points, spin-polarised): 27 s on 16 vCPUs (AMD EPYC).", "PBEsol+U search for the lowest filling of the orbitals, 2 runs (18 atoms, 12 k-points, spin-polarised, light settings): 15 s to 2.5 min each on 4 vCPUs (Intel Xeon).", "PBEsol+U relaxation, 2 runs (18 atoms, spin-polarised): 27 s (150 k-points, 2 steps) and 37 s (72 k-points, 9 steps) on 16 vCPUs (AMD EPYC).", "PBEsol+U single point with band energies, 3 runs (18 atoms, 150 k-points, spin-polarised): from 21 s (bands at 15 k-points) to 66 s (bands at 251 k-points) on 16 vCPUs (AMD EPYC), summing to 1.9 min.", "phonopy, phonon spectrum and thermal properties from given force constants (9 atoms): 2 s on 4 vCPUs (AMD EPYC).", "phonopy, phonon spectrum and thermal properties from given force constants (9 atoms): 2 s on 1 vCPU (Intel Xeon).", "phonopy, phonon density of states from given force constants (9 atoms): 1 s on 1 vCPU (Intel Xeon).", "phonopy, phonon dispersion from given force constants (9 atoms): 1 s on 1 vCPU (Intel Xeon).", "Together these used 80 vCPU-hours."]}}